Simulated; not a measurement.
{"formula": "CrGeWO6", "space_group": "P4_2nm", "property": "band gap and magnetic moments under pressure", "method": {"name": "r²SCAN+U (U = 1 eV on Cr and 3 eV on W), from cells of slightly less and more volume with the shape and atoms relaxed, at 0 K", "program": "dft", "known_error": "In our tests of r²SCAN on nine mostly stiff crystals without moments, the gap's dE/d ln V was on average 1.0 eV from the measured one and its dE/dP 7 meV per GPa, though a soft crystal's error per GPa can be many times that, and those tests say nothing of a magnet's slopes."}, "notes": ["The slopes leave out spin–orbit coupling, which can change them.", "The remaining notes are on the crystal's structure and ground state.", "The gap in r²SCAN+U may be too narrow, but a U on Mo or W can also open a gap in a crystal that is really a metal.", "The magnetic orders were compared without spin–orbit coupling, which is strong on W, and can change which is lowest.", "r²SCAN+U can choose the wrong magnetic order, or give one to a crystal that really has none."], "caution": "Some of these results are doubtful; see the notes after them.", "values": {"gap_slope_with_pressure_meV_per_GPa": 2.6, "gap_slope_with_log_volume_eV": -0.67, "least_direct_gap_slope_with_log_volume_eV": null, "log_moment_slope_with_log_volume": 0.26, "hydrostatic_bulk_modulus_GPa": 253}, "structure": {"cell": {"a": 4.509, "c": 9.015}, "sites": [["Cr", "2a", 0, 0, 0], ["Ge", "2a", 0, 0, 0.3355], ["W", "2a", 0, 0, 0.6686], ["O", "4c", 0.1912, 0.1912, 0.4971], ["O", "4c", 0.1955, 0.1955, 0.1752], ["O", "4c", 0.204, 0.204, 0.8361]], "relaxed_in": "r²SCAN+U (U = 1 eV on Cr and 3 eV on W)", "starting_structure": "a calculated one from the Alexandria database"}, "ground_state": {"method": "r²SCAN+U", "program": "dft", "energy_above_hull_meV_per_atom": 0, "band_gap_eV": 2.18, "band_gap_with_spin_orbit_eV": 2.12, "magnetic_order": "antiferromagnetic"}, "notes_on_the_results": {"notes": ["With 2% less and more volume (steps of 0.02 in ln V), and the shape and atoms relaxed, in the same magnetic order, the pressure changes by +5.31 and −4.82 GPa, which is a bulk modulus of 253 GPa. Each 1% of volume changes a by 0.37% and c by 0.25%.", "The r²SCAN+U gap changes by +13 meV when squeezed and by −14 meV when stretched, so dE/d ln V is −0.67 eV and dE/dP is 2.6 meV per GPa.", "The least direct gap changes by −27 meV when squeezed and by −24 meV when stretched. Those make no single slope. The squeezed side alone gives a dE/d ln V of 1.34 eV and the stretched side −1.19, and neither counts as a result.", "The integral of the spin density's size, which is 0.46 μB per atom, changes by −0.50% when squeezed and by +0.52% when stretched, so d ln m/d ln V is 0.26.", "A slope of under 1 eV in the volume is within the method's error, so even its sign is unsure."]}, "run_times": {"this_property": ["r²SCAN+U relaxation in a fixed cell, 5 runs (18 atoms, 192 k-points, spin-polarised): from 22 s (1 step) to 41 s (4 steps) on 16 vCPUs (AMD EPYC), summing to 2.5 min.", "r²SCAN+U single point with band energies, 3 runs (18 atoms, 192 k-points, bands at 44 k-points, spin-polarised): 21 to 23 s each on 16 vCPUs (AMD EPYC), summing to 66 s.", "Together these used 58 vCPU-minutes."]}}